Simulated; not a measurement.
{"formula": "HfZr2Se6", "space_group": "P-3m1", "property": "phonon spectrum", "method": {"name": "harmonic phonons by finite displacements in r²SCAN+rVV10", "program": "The DFT code for the forces and phonopy 4.13 for the interpolation, with our own scripts for the force constants and sums", "known_error": "In our tests of r²SCAN on insulators without moments, the highest optical frequency at Γ, without any longitudinal shift, was typically 1.3% from the measured one (91 crystals) and the entropy at 298 K 1.2% (62), with nine in ten within about 6 and 4%, but one soft polar mode was 30% too low."}, "notes": ["The force constants are from frozen waves at 4 distinct wavevectors, on a superlattice that is at least 7 Å across.", "The LO–TO splitting is from Born charges and ε∞ found by perturbation theory with r²SCAN.", "The sums over the modes are given whether or not the crystal survives to each temperature, and leave out anharmonicity and thermal expansion.", "An instability between the calculated wavevectors could be missed, as could a weak one to a uniform strain.", "The Debye temperature is that of a Debye spectrum with the same mean frequency, and can lie far from the usual one, which rests on the sound waves.", "The dispersion's lines are in the reciprocal axes of the conventional cell, and run from Γ up to the wave that doubles the primitive cell. A point with * is interpolated, which is least sure for the lowest branches, and can make a real mode imaginary. At ζ = 0 the longitudinal modes have their shift for that direction. On a superlattice under 10 Å across, a low mode with * can be off by half or more, as one was in our test of HfVGe.", "The values leave out spin–orbit coupling.", "The remaining notes are on the crystal's structure and ground state.", "With spin–orbit coupling a gap in r²SCAN+rVV10 is usually too narrow, so it needn't be nearer the real one than the gap without."], "caution": "Some of these results are doubtful; see the notes after them.", "structure": {"cell": {"a": 3.776, "c": 18.574}, "sites": [["Hf", "1a", 0, 0, 0], ["Zr", "2c", 0, 0, 0.3333], ["Se", "2d", "1/3", "2/3", 0.0834], ["Se", "2d", "1/3", "2/3", 0.418], ["Se", "2d", "1/3", "2/3", 0.7515]], "relaxed_in": "r²SCAN+rVV10", "starting_structure": "a calculated one, made by putting other elements into a structure from the Materials Project or the Crystallography Open Database and relaxing it with the learned potential PET-OMat"}, "values": {"has_imaginary_modes": false, "highest_frequency_cm-1": 267, "optical_frequencies_at_gamma_cm-1": [19, 19, 22, 22, 36, 40, 107, 107, 117, 117, 119, 119, 147, 147, 148, 148, 152, 152, 192, 194, 199, 224, 259, 267], "frequencies_at_zone_boundary_cm-1": {"A": [11, 11, 12, 12, 21, 23, 24, 24, 45, 107, 107, 117, 117, 119, 119, 147, 147, 148, 148, 152, 152, 192, 195, 198, 229, 266, 267], "M": [56, 65, 67, 71, 95, 96, 116, 116, 117, 126, 134, 136, 145, 146, 149, 169, 169, 171, 172, 176, 176, 193, 195, 199, 210, 258, 260], "L": [56, 65, 67, 71, 95, 96, 116, 116, 117, 126, 134, 136, 145, 146, 149, 169, 169, 171, 172, 176, 176, 194, 194, 199, 210, 258, 260]}, "dispersion_cm-1": {"(ζ, 0, 0)": {"ζ = 0": [0, 0, 0, 19, 19, 22, 22, 36, 40, 107, 110, 117, 119, 119, 147, 147, 148, 148, 152, 152, 192, 194, 199, 224, 231, 259, 267], "ζ = 1/4*": [51, 60, 62, 64, 80, 81, 103, 117, 120, 121, 123, 124, 136, 137, 142, 162, 165, 171, 181, 183, 185, 194, 207, 215, 218, 244, 251], "ζ = 1/2": [56, 65, 67, 71, 95, 96, 116, 116, 117, 126, 134, 136, 145, 146, 149, 169, 169, 171, 172, 176, 176, 193, 195, 199, 210, 258, 260]}, "(ζ, ζ, 0)": {"ζ = 0": [0, 0, 0, 19, 19, 22, 22, 36, 40, 107, 110, 117, 119, 119, 147, 147, 148, 148, 152, 152, 192, 194, 199, 224, 231, 259, 267], "ζ = 1/3*": [54, 64, 64, 102, 102, 124, 124, 124, 124, 155, 155, 155, 155, 156, 156, 160, 160, 167, 168, 176, 176, 193, 193, 212, 212, 213, 213], "ζ = 1/2": [56, 65, 67, 71, 95, 96, 116, 116, 117, 126, 134, 136, 145, 146, 149, 169, 169, 171, 172, 176, 176, 193, 195, 199, 210, 258, 260]}, "(0, 0, ζ)": {"ζ = 0": [0, 0, 0, 19, 19, 22, 22, 36, 40, 107, 107, 117, 117, 119, 119, 147, 147, 148, 148, 152, 152, 192, 194, 199, 229, 266, 267], "ζ = 1/4*": [6, 6, 11, 17, 17, 23, 23, 31, 43, 107, 107, 117, 117, 119, 119, 147, 147, 148, 148, 152, 152, 192, 195, 199, 229, 266, 267], "ζ = 1/2": [11, 11, 12, 12, 21, 23, 24, 24, 45, 107, 107, 117, 117, 119, 119, 147, 147, 148, 148, 152, 152, 192, 195, 198, 229, 266, 267]}}, "density_of_states": {"bin_width_cm-1": 20, "percent_of_modes": [0, 1, 6, 9, 5, 9, 17, 10, 15, 14, 6, 3, 5, 0]}, "mean_frequency_cm-1": 146, "mean_frequency_by_element_cm-1": {"Hf": 105, "Zr": 148, "Se": 151}, "debye_temperature_of_the_mean_frequency_K": 279, "widest_gap_cm-1": 0, "zero_point_energy_meV_per_atom": 27.1, "vibrational_free_energy_meV_per_atom": {"50 K": 26, "100 K": 22, "200 K": 1, "298 K": -32, "600 K": -176, "1000 K": -426}, "vibrational_entropy_J_per_K_mol_atoms": {"50 K": 4.2, "100 K": 13.1, "200 K": 27.2, "298 K": 36.5, "600 K": 53.5, "1000 K": 66.2}, "isochoric_heat_capacity_J_per_K_mol_atoms": {"50 K": 8.3, "100 K": 17.3, "200 K": 22.6, "298 K": 23.8, "600 K": 24.7, "1000 K": 24.8}, "isochoric_specific_heat_at_298_K_J_per_g_K": 0.257, "mean_on_site_force_constant_N_per_m": {"Hf": 150, "Zr": 145, "Se": 115}, "rms_displacement_along_one_axis_at_298_K_Å": {"Hf": 0.09, "Zr": 0.093, "Se": 0.084}, "rms_displacement_along_one_axis_at_0_K_Å": {"Hf": 0.034, "Zr": 0.041, "Se": 0.04}, "rms_displacement_by_axis_at_298_K_Å": {"Hf": {"c": 0.108, "perpendicular to c": 0.079}, "Zr": {"c": 0.114, "perpendicular to c": 0.081}, "Se": {"c": 0.087, "perpendicular to c": 0.083}}}, "ground_state": {"method": "r²SCAN+rVV10", "program": "dft", "energy_above_hull_meV_per_atom": 1, "magnetic_order": "none"}, "notes_on_the_results": {"notes": ["The optical frequencies at Γ are without the shift of the longitudinal modes, which takes none above the highest.", "The zone's boundary is listed only where a wave doubles the cell. The softest mode there has 50% of its kinetic energy on Se and 42% on Hf, and moves the atoms mostly perpendicular to c.", "The spectrum has no gap wider than 6 cm⁻¹.", "The displacements are rough, since they rest on long waves that slide layers, chains or molecules past one another.", "The remaining notes are on the crystal's structure and ground state.", "The crystal's relaxation moved far from the starting structure.", "At its size, the gap in r²SCAN+rVV10 is typically 20 to 40% too narrow, by our tests, and can be under half the real one."]}, "run_times": {"this_property": ["r²SCAN+rVV10 single point (9 atoms, 288 k-points): 19 s on 4 vCPUs (AMD EPYC).", "r²SCAN+rVV10 single point, 35 runs: from 21 s (9 atoms, 288 k-points) to 60 s (18 atoms, 144 k-points) on 16 vCPUs (AMD EPYC), summing to 25 min.", "r²SCAN DFPT permittivity and Born charges with their ground state (9 atoms, 144 k-points, 576-point k-mesh for the density and further k-points of its own for the field's response): 5.0 min on 4 vCPUs (Intel Xeon Platinum 8488C).", "phonopy, phonon spectrum and thermal properties from given force constants (9 atoms): 3 s on 4 vCPUs (AMD EPYC).", "phonopy, phonon density of states from given force constants (9 atoms): 2 s on 4 vCPUs (AMD EPYC).", "phonopy, phonon dispersion from given force constants (9 atoms): 2 s on 4 vCPUs (AMD EPYC).", "Together these used 7.0 vCPU-hours."]}}